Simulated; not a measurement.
{"title": "CHF₃ breaking its C–F bond, on bare rutile TiO₂(110)", "sort": "an etchant's dissociation", "process": "chemical etching, by neutral molecules or atoms in a vacuum, with no ions, light or solvent", "equation": "the surface + CHF₃(g) → CHF₂ (on 1 O and 1 Ti) + F (on 1 Ti)", "notation": "A star marks an atom that is bound to the rest of the solid, a dot a dangling bond, and (g) one molecule or atom in the gas.", "surface": "bare rutile TiO₂(110).", "molecules": ["CHF₃, trifluoromethane"], "series": [{"series": "A molecule breaks one of its bonds on a bare surface (the surface: bare rutile TiO₂(110))", "what_changes": "the etchant", "here": "CHF₃"}, {"series": "A molecule breaks one of its bonds on a bare surface (the etchant: CHF₃)", "what_changes": "the surface and its site", "here": "bare rutile TiO₂(110)"}], "method": {"slab": "The slab was cut from the bulk crystal, with 3 trilayers, of which the lowest is held. Its back has split water, which stands in for the crystal below. For this record DFT relaxed all but the 54 held atoms of the slab's 126 (Ti₃₆H₁₂O₇₈), in a periodic cell of 10.97 by 10.97 Å at 72° (1.15 nm²) that is 25 Å high.", "dft": "Plane-wave PAW DFT, with a cutoff of 570 eV (around which the plane waves fade out), a 2×2 mesh of k-points shifted from Γ by 0.5 and 0.5 of a step, Gaussian smearing of 0.01 eV and a dipole correction. Each gas is one molecule in a box, at the same cutoff. Structures were converged on r²SCAN+rVV10's own forces, to 0.03 eV/Å unless a doubt says otherwise, by our optimiser, in which a learned potential only chooses the next point. Each energy is then a single point with a search for lower electronic states, magnetic ones included. The values in HSE06-D3(BJ), rev-vdW-DF2, RPBE and ωB97M-V are such single points on r²SCAN+rVV10's structures, and not those methods' own minima or saddles. RPBE has no dispersion term, so can put a state that dispersion binds, as it does a large adsorbed molecule, far too high.", "search": "Paths were searched with the potential PET-MAD (PET-MAD-S 1.6, learned from r²SCAN without spin), with D3(BJ) added. From 1 choice of reacting atoms it relaxed 284 poses with the bonds half made, tried to climb from 2 of them to saddles, and drove the bonds from 30 other starts, and found 3 paths, repeats included. 3 of the lowest paths were then tried in DFT. A path, or another reaction altogether, may exist. Beside those counts, a second search from 22 new starts, with another learned potential, offered DFT two further paths. The lowest product was sought from poses of the whole gas, and then by 424 relaxations in another learned potential, with the fragments set down at random sites or as in like cases' products. DFT relaxed 2 of the forms that those searches gave. The times that are listed leave out those searches' runs on the potentials.", "zero_point_terms": "They are harmonic, from the vibrations of 14 atoms at and around the reacting bonds, with all the others held.", "warnings": "The optimiser's points go through the program's interface for dynamics, which can warn of a trajectory's energy whenever the search jumps to an unrelated structure. A real change of electronic state at a given structure shows against its single point, and is then listed as a doubt."}, "known_errors": ["This sort of step hasn't been checked against measurements. Where 17 saddles from the same search were set against experiments, mostly for small molecules on silicon and metals, r²SCAN+rVV10's energy from the gas was off by 0.38 eV on average (70% of their mean size), and too low in 16.", "In a random 44 steps with a whole barrier, a harder search from another seed moved that by a mean 0.04 eV (3%), and lowered no highest saddle by over 0.05 eV, but in two it found only a barrier 0.3 or 0.5 eV (5 or 48%) higher. Of eight with a partial or stray path, it lowered one by 1.05 eV (75% of those barriers' mean). Of 11 with no barrier, it gave a saddle in one. ", "Energies are electronic ones, extrapolated to no smearing, with no zero-point, thermal or entropy terms and no spin–orbit coupling. They hold for this slab and coverage, and the slab's size wasn't varied for this case."], "doubts": ["Some of these results are doubtful; see the notes after them."], "reacting_bonds": {"mechanism_searched": "One C–F bond parts. The halves were drawn towards open atoms of the surface, but are free to end anywhere, or to part further.", "where_the_product's_search_began": "with F drawn to Ti and C to O", "bonds_to_break": ["F129–C127"], "pairs_that_the_search_drew_together": ["Ti97–F129", "O121–C127"]}, "outcome": "No path for this step was found, so the barrier is unknown. The search ended thus: “It reacted in another way first.” The product is the lowest that a separate search with the potential found, relaxed by DFT.", "values": [{"quantity": "barrier", "definition": "No path was found.", "eV": null}, {"quantity": "adsorption energy", "definition": "The energy of the adsorbed complex less that of the reactants apart. It's negative where the gas binds, before it reacts. Only places near the reacting sites were searched.", "eV": {"r²SCAN+rVV10": -0.67, "HSE06-D3(BJ)": -0.51, "rev-vdW-DF2": -0.47, "RPBE": 0.21, "ωB97M-V": -0.66}, "agreement": "The slab's 4 methods with dispersion agree on the sign, and span 0.20 eV, or 30% of r²SCAN+rVV10's value. RPBE, without dispersion, has the opposite sign to r²SCAN+rVV10.", "zero_point_term_to_add_eV": {"r²SCAN+rVV10": 0.03}}, {"quantity": "reaction energy", "definition": "The energy of the surface after the step less that of the reactants apart. It's negative where the step releases energy.", "eV": {"r²SCAN+rVV10": -1.88, "HSE06-D3(BJ)": -1.68, "rev-vdW-DF2": -1.64, "RPBE": -0.74, "ωB97M-V": -1.89}, "agreement": "The slab's 4 methods with dispersion agree on the sign, and span 0.25 eV, or 13% of r²SCAN+rVV10's value. RPBE, without dispersion, has the same sign as r²SCAN+rVV10.", "zero_point_term_to_add_eV": {"r²SCAN+rVV10": 0.01}}], "states": {"about": "All of these are r²SCAN+rVV10's, unless a key names another method. An atom's number is its place in the cell, and a bonded neighbour is any atom within about 1.3 times the sum of the covalent radii, which at a saddle can be a mere contact. Energies count from the surface before the step, with any arriving gas far away. Stiff vibrations are the harmonic ones above 1300 cm⁻¹, of the atoms around the reacting bonds alone. A slab's gap and edges are those of the whole thin slab at its k-points, surface states and underside included, so they aren't the material's own. Those points omit Γ, so they can overstate even the slab's gap, and serve only to compare states. Where a molecule has no bound empty level, its LUMO is a state of its box. The dipole is the whole cell's, and is positive where its positive end is on top.", "in_order": [{"state": "the surface before the step", "is": "a minimum", "bonded_neighbours_Å": {"Ti97": "O85 1.80, O109 1.94, O118 1.94, O114 1.94, O117 1.94", "O121": "Ti108 1.82, Ti103 1.82"}, "bader_charges_e": {"Ti97": 2.33, "O121": -1.04}, "gap_eV": {"r²SCAN+rVV10": 2.38, "HSE06-D3(BJ)": 3.51}, "band_edges_from_the_vacuum_eV": {"r²SCAN+rVV10": {"highest_filled": -7.6, "lowest_empty": -5.22}, "HSE06-D3(BJ)": {"highest_filled": -8.33, "lowest_empty": -4.82}}, "dipole_e_Å": -0.52}, {"state": "the arriving gas", "is": "a molecule of CHF₃", "lengths_Å": {"F129–C127": 1.34}, "stiff_vibrations_per_cm": [1378, 1383, 3103], "bonded_neighbours_Å": {"C127": "H128 1.09, F130 1.34, F129 1.34, F131 1.34", "F129": "C127 1.34"}, "bader_charges_e": {"C127": 1.93, "F129": -0.67}, "homo_lumo_gap_eV": {"r²SCAN+rVV10": 9.86, "HSE06-D3(BJ)": 10.66}}, {"state": "the adsorbed complex", "is": "a minimum off the path, the lowest that was found with the gas whole, which may lie at another site", "energy_eV": -0.67, "lengths_Å": {"F129–C127": 1.37, "F129–Ti97": 2.49, "F130–Ti102": 2.57}, "stiff_vibrations_per_cm": [1343, 1395, 3158], "bonded_neighbours_Å": {"Ti97": "O85 1.81, O114 1.94, O117 1.94, O109 1.94, O118 1.95, F129 2.49", "Ti102": "O90 1.81, O114 1.93, O117 1.93, O113 1.95, O116 1.95", "C127": "H128 1.09, F131 1.32, F130 1.36, F129 1.37", "F129": "C127 1.37, Ti97 2.49", "F130": "C127 1.36"}, "bader_charges_e": {"Ti97": 2.34, "Ti102": 2.34, "C127": 1.85, "F129": -0.68, "F130": -0.68, "sum over the atoms from the gas": 0.0}, "gap_eV": {"r²SCAN+rVV10": 2.38, "HSE06-D3(BJ)": 3.51}, "dipole_e_Å": -0.37}, {"state": "the surface after the step", "is": "a minimum", "energy_eV": -1.88, "lengths_Å": {"F129–C127": 4.27, "Ti97–F129": 1.76, "O121–C127": 1.3}, "stiff_vibrations_per_cm": [1315, 1399, 3117], "bonded_neighbours_Å": {"Ti97": "F129 1.76, O117 1.95, O118 1.95, O114 1.97, O109 1.97, O85 2.27", "O121": "C127 1.30, Ti103 2.15, Ti108 2.16", "C127": "H128 1.09, O121 1.30, F131 1.33, F130 1.56", "F129": "Ti97 1.76"}, "bader_charges_e": {"Ti97": 2.4, "O121": -1.31, "C127": 1.76, "F129": -0.6, "sum over the atoms from the gas": -0.02}, "gap_eV": {"r²SCAN+rVV10": 2.4, "HSE06-D3(BJ)": 3.56}, "band_edges_from_the_vacuum_eV": {"r²SCAN+rVV10": {"highest_filled": -7.71, "lowest_empty": -5.31}, "HSE06-D3(BJ)": {"highest_filled": -8.46, "lowest_empty": -4.9}}, "dipole_e_Å": -0.59, "other_bonds_since_the_reactants": "Ti100–F130 formed, and O85–Ti97 parted"}]}, "structures": {"about": "Positions in Å of the reacting groups and the atoms that hold them, with the vacuum along +z. The minima and saddles are r²SCAN+rVV10's. The slab is periodic in its plane, so two bonded atoms may be printed a cell apart.", "the surface before the step": "O85 3.33 10.45 12.85; Ti97 3.33 10.45 14.64; Ti100 -0.50 15.68 14.64; Ti103 2.61 13.93 15.02; Ti108 0.22 12.19 15.02; O109 3.80 12.30 14.97; O114 1.42 10.56 14.97; O117 2.86 8.59 14.96; O118 5.24 10.33 14.96; O121 1.41 13.06 16.08", "the surface after the step": "O85 3.33 10.45 12.84; Ti97 3.36 10.41 15.12; Ti100 -0.43 15.59 14.73; Ti103 2.77 13.99 14.77; Ti108 0.11 12.06 14.81; O109 3.80 12.32 14.93; O114 1.40 10.57 14.94; O117 2.85 8.54 14.91; O118 5.29 10.33 14.90; O121 1.30 13.25 16.16; C127 0.93 13.92 17.21; H128 1.71 14.48 17.73; F129 3.36 10.42 16.88; F130 -0.02 15.08 16.80; F131 0.16 13.23 18.04"}, "notes_on_the_results": {"doubts": ["Binding on this face swings with the number of layers. On the bare slab, split water is bound about 0.1 eV (8%) more strongly than the mean for six and seven layers, and NH₃ within 2% of it. The slab's highest filled level lies in its lower half, about 0.3 eV inside the upper half's gap."]}, "run_times": ["search for the step's paths with the learned potential PET-MAD and D3(BJ), 2 runs (131 atoms): 7,502 to 7,835 s each on 16 vCPUs (AMD EPYC).", "starts for a second search with the learned potential PET-MAD and D3(BJ), 2 runs (131 atoms): 203 to 289 s each on 8 vCPUs (AMD EPYC, Intel Xeon).", "searches for saddles and their ends with a learned potential, and not DFT, 2 runs (131 atoms): 58 to 112 s each on one shared H100.", "single points on a second search's paths with the learned potential PET-MAD and D3(BJ), 2 runs (131 atoms): 117 to 130 s each on 4 vCPUs (AMD EPYC).", "r²SCAN+rVV10 relaxation, with the learned potential PET-MAD choosing the steps, 5 runs (126 to 131 atoms): 101 to 333 s each on 16 vCPUs (AMD EPYC, Intel Xeon, Intel Xeon Platinum 8375C).", "r²SCAN+rVV10 single point, with a search for lower electronic states, 5 runs (126 to 131 atoms): 309 to 458 s each on 16 vCPUs (Intel Xeon, Intel Xeon 6975P-C).", "r²SCAN+rVV10 relaxation of a molecule in the DFT code, with the learned potential PET-MAD choosing the steps (5 atoms): 20 s on 8 vCPUs (AMD EPYC).", "r²SCAN+rVV10 single point of a molecule in the DFT code, with a search for lower electronic states (5 atoms): 22 s on 8 vCPUs (AMD EPYC).", "r²SCAN+rVV10 search for saddles and their ends in the DFT code, with the learned potential PET-MAD choosing the steps, 2 runs (131 atoms): 12,669 to 22,584 s each on 16 vCPUs (Intel Xeon).", "search for the lowest product with the learned potential PET-MAD and D3(BJ) (131 atoms): 532 s on 16 vCPUs (AMD EPYC).", "rev-vdW-DF2 single point of a molecule in the DFT code, with a search for lower electronic states (5 atoms): 11 s on 8 vCPUs (AMD EPYC).", "RPBE single point of a molecule in the DFT code, with a search for lower electronic states (5 atoms): 7 s on 8 vCPUs (AMD EPYC).", "HSE06-D3(BJ) single point of a molecule in the DFT code, with a search for lower electronic states (5 atoms): 18 s on 8 vCPUs (AMD EPYC).", "ωB97M-V single point of a molecule in the DFT code, with a search for lower electronic states (5 atoms): 46 s on 8 vCPUs (AMD EPYC).", "rev-vdW-DF2 single point, with a search for lower electronic states, 4 runs (126 to 131 atoms): 156 to 541 s each on 16 vCPUs (AMD EPYC, Intel Xeon).", "RPBE single point, with a search for lower electronic states, 4 runs (126 to 131 atoms): 94 to 235 s each on 16 vCPUs (AMD EPYC, Intel Xeon).", "HSE06-D3(BJ) single point, with a search for lower electronic states (126 atoms): 2,989 s on 16 vCPUs (Intel Xeon).", "ωB97M-V single point, with a search for lower electronic states (126 atoms): 7,978 s on 16 vCPUs (Intel Xeon).", "HSE06-D3(BJ) single point, with a search for lower electronic states, 3 runs (131 atoms): 34 to 36 s each on one H100.", "ωB97M-V single point, with a search for lower electronic states, 3 runs (131 atoms): 84 to 95 s each on one H100.", "r²SCAN+rVV10 force constants by finite differences in the DFT code, 4 runs (126 to 131 atoms): 1,245 to 5,788 s each on 16 vCPUs (Intel Xeon).", "r²SCAN+rVV10 force constants by finite differences in the DFT code (5 atoms): 59 s on 8 vCPUs (AMD EPYC)."]}